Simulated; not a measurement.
{"conductor": "Al (fcc)", "boundary": "Σ3 (55-7)/(-1-13)[1-10] asymmetric tilt boundary", "disorientation_deg": 60.0, "series": ["The resistance of grain boundaries in Al (fcc): the misorientation of the (111) twin, on other planes through [1-10]", "The resistance of the Σ3 (55-7)/(-1-13)[1-10] asymmetric tilt boundary in cubic conductors"], "method": "Landauer transmission at zero bias between two semi-infinite perfect crystals, from plane-wave PAW DFT in our DFT code, in r²SCAN, PBEsol and LAK (the meta-GGA of Lebeda, Aschebrock and Kümmel), all on one structure. The junction's potential comes from a slab of 122 atoms, with about 15 Å or more of each crystal, k-points that span 38 Å or more, a Gaussian smearing of 0.1 eV and no search for lower electronic states. Each crystal's potential comes from a bulk run of its own. The plane waves fade out smoothly around 300 eV in r²SCAN, 300 eV in PBEsol and 570 eV in LAK. The conductance per area, G, is averaged over the electrons' energies at 300 K, with the atoms at rest, and is summed over 539 inequivalent k-points in r²SCAN, which the program refined. With G₁ and G₂ the perfect crystals' ballistic conductances, the specific resistance is 1/G − (1/G₁ + 1/G₂)/2, a formula that takes the arriving electrons' directions to be randomised. 1 fΩ m² is 10⁻¹⁵ Ω m². In r²SCAN, PBEsol and LAK we left out the program's second self-consistent run, at 300 K and on refined k-points.", "structure_found_by": "The clean boundary is flat, ordered and at 0 K. 2,466 trials on interatomic potentials, ranked by the learned potential PET-MAD, proposed its forms. r²SCAN relaxed the best in a periodic bicrystal, whose boundaries are about 15 Å apart, and this is the lowest that ended soundly, or the simplest that ties with it. It was then set between two perfect crystals at r²SCAN's lattice, which were held at the offset of that bicrystal's grains, and r²SCAN relaxed the 20 Å between them again, in a slab with about 7 Å or more of each.", "tests": "On 15 ordered grain boundaries in 11 conductors, 25 Å of each crystal in the slab changed the resistance by at most 0.5%. Relaxing a region about 10 Å thicker around each of those boundaries changed its resistance by at most 2%. As a second code, SIESTA with TBtrans repeated 200 of our smaller ordered boundaries in PBEsol, on the same structures and by the same formula. Of those, 95 had a guest, and 183 were drawn at random. It gave no result on 2 more. Our DFT code's whole resistance differed from SIESTA's by a median 1.3%, and by at most 20%.", "lab_check": "This method missed its lab check. As a share of what measured polycrystals show for each boundary crossed, which is itself uncertain by up to twofold, the median resistance of clean coincidence boundaries was about 90% in Al, 20% in Cu and 20% in Ni. Against less certain measurements it was about 50% in Au and 80% in Mo. Aluminium's coherent twin resisted 9 times as much as in its one measurement, in each of two programs. Earlier studies by this method missed too, as real boundaries in bulk metals resisted more than the calculated ones.", "doubts": ["Some of these results are doubtful; see the notes after them."], "results": {"r²SCAN": {"specific_resistance_fOhm_m2": 0.267, "conductance_per_fOhm_m2": 1.031, "perfect_crystal's_ballistic_conductance_per_fOhm_m2": {"lower grain": 1.4, "upper grain": 1.44}, "percent_of_channels_reflected": {"lower grain": 26.5, "upper grain": 28.5}, "percent_that_must_reflect_for_want_of_a_channel_at_the_same_wavevector_of_this_cell": {"lower grain": 5.0, "upper grain": 7.0}, "program's_estimate_of_the_k_sum's_error_in_the_conductance_percent": 0.6}, "PBEsol": {"specific_resistance_fOhm_m2": 0.24, "conductance_per_fOhm_m2": 1.101, "perfect_crystal's_ballistic_conductance_per_fOhm_m2": {"lower grain": 1.48, "upper grain": 1.52}, "percent_of_channels_reflected": {"lower grain": 25.4, "upper grain": 27.5}, "percent_that_must_reflect_for_want_of_a_channel_at_the_same_wavevector_of_this_cell": {"lower grain": 4.0, "upper grain": 7.0}, "program's_estimate_of_the_k_sum's_error_in_the_conductance_percent": 0.6}, "LAK": {"specific_resistance_fOhm_m2": 0.274, "conductance_per_fOhm_m2": 1.009, "perfect_crystal's_ballistic_conductance_per_fOhm_m2": {"lower grain": 1.38, "upper grain": 1.41}, "percent_of_channels_reflected": {"lower grain": 26.7, "upper grain": 28.6}, "percent_that_must_reflect_for_want_of_a_channel_at_the_same_wavevector_of_this_cell": {"lower grain": 5.0, "upper grain": 7.0}, "program's_estimate_of_the_k_sum's_error_in_the_conductance_percent": 0.6}}, "range_across_methods_as_percent_of_their_mean": 12.9, "resistivity_that_one_such_boundary_across_a_line_every_10_nm_would_add_uOhm_cm": {"r²SCAN": 2.67, "PBEsol": 2.4, "LAK": 2.74}, "copper_calculated_likewise": {"boundary": "Σ3 (55-7)/(-1-13)[1-10] asymmetric tilt boundary", "specific_resistance_fOhm_m2": {"r²SCAN": 0.117, "PBEsol": 0.118, "LAK": 0.119}, "this_boundary's_over_that": {"r²SCAN": 2.3, "PBEsol": 2.0, "LAK": 2.3}}, "the_boundary": {"about": "In r²SCAN, for the clean boundary in the periodic bicrystal. A bond joins atoms within 3.41 Å. An atom is disturbed if its neighbours lie, as a root mean square, over a tenth of the shortest bond from their places in either grain.", "lattice_constants_A": [3.995, 3.995, 3.995], "energy_J_m2": 0.518, "excess_volume_A3_per_A2": 0.31, "repeat's_area_A2": 39.7, "the_boundary's_plane_is": "no mirror or glide plane", "disturbed_atoms_per_nm2": 32.8, "net_bonds_missing_per_nm2": 5.0, "shortest_distances_A": {"bicrystal": {"Al–Al": 2.69}, "bulk": {"Al–Al": 2.82}}}, "its_electrons": {"method": "r²SCAN", "percent_reflected_at_0.15_eV_below_the_Fermi_level_at_it_and_0.15_eV_above": [25, 28, 27]}, "structure": {"repeat_in_the_plane_A": [[2.8246, 0.0, 0.0], [-1.4123, 14.0524, 0.0]], "lower_crystal": {"fills_the_heights_below_A": 5.062, "vectors_A": [[-2.8246, 0.0, 0.0], [1.4123, -14.0524, 0.0], [-1.4123, 2.413, 0.4015]], "atoms_A": [["Al", 0.706, 7.026, 8.073]]}, "atoms_between_A": [["Al", 0.706, 4.188, 5.28], ["Al", 2.118, 6.595, 5.663], ["Al", 0.706, 9.015, 6.07], ["Al", -0.706, 11.432, 6.499], ["Al", 0.706, 13.832, 6.854], ["Al", 0.706, 2.205, 7.272], ["Al", 2.118, 4.619, 7.719], ["Al", 0.706, 7.013, 8.043], ["Al", -0.706, 9.454, 8.487], ["Al", 0.706, 11.864, 8.97], ["Al", 0.706, 0.193, 9.222], ["Al", 2.118, 2.642, 9.683], ["Al", 0.706, 5.034, 10.217], ["Al", -0.706, 7.425, 10.383], ["Al", 0.706, 9.884, 10.9], ["Al", -0.706, 12.275, 11.563], ["Al", 2.118, 0.603, 11.534], ["Al", 0.706, 2.994, 12.12], ["Al", 0.706, 7.758, 12.673], ["Al", 2.118, 5.371, 12.861], ["Al", -0.706, 10.107, 13.33], ["Al", 0.706, 0.629, 13.834], ["Al", 2.118, 3.089, 14.512], ["Al", 0.706, 12.303, 14.509], ["Al", -0.706, 7.652, 14.956], ["Al", 0.706, 5.333, 15.683], ["Al", -0.706, 10.237, 16.03], ["Al", 2.118, 0.837, 16.144], ["Al", -0.706, 12.74, 17.138], ["Al", 2.118, 3.381, 17.219], ["Al", 0.706, 8.083, 17.255], ["Al", 2.118, 5.926, 18.289], ["Al", 0.706, 10.634, 18.419], ["Al", 0.706, 1.266, 18.482], ["Al", 0.706, 13.171, 19.604], ["Al", 0.706, 3.828, 19.611], ["Al", -0.706, 8.501, 19.635], ["Al", 0.706, 6.365, 20.774], ["Al", -0.706, 11.049, 20.827], ["Al", 2.118, 1.692, 20.852], ["Al", 2.118, 4.251, 22.021], ["Al", -0.706, 13.606, 22.022], ["Al", 0.706, 8.919, 22.031], ["Al", 2.118, 6.799, 23.22], ["Al", 0.706, 11.478, 23.238], ["Al", 0.706, 2.117, 23.247], ["Al", 0.706, 4.679, 24.43], ["Al", -0.706, 9.357, 24.433], ["Al", 2.118, -0.007, 24.428]], "upper_crystal": {"fills_the_heights_above_A": 25.042, "vectors_A": [[2.8246, 0.0, 0.0], [1.4123, 4.6841, 0.0], [-1.4123, -2.1292, 1.2044]], "atoms_A": [["Al", 0.706, 8.943, 22.031]]}}, "notes_on_the_results": {"doubts": ["A lower candidate was set aside, since its grains had distorted to their middles or its relaxation hadn't ended."]}, "run_times": ["r²SCAN relaxation between two leads, in our DFT code (84 atoms): 40 s on 32 vCPUs (Intel Xeon).", "r²SCAN transmission in our DFT code (122 atoms): 367 s on 32 vCPUs (AMD EPYC).", "PBEsol transmission in our DFT code (122 atoms): 508 s on 32 vCPUs (Intel Xeon).", "LAK transmission in our DFT code (122 atoms): 1,007 s on 32 vCPUs (Intel Xeon)."]}